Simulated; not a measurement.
{"formula": "NbMn2", "space_group": "P6_3/mmc", "property": "cell", "units": {"volume": "Å³ per atom", "a": "Å", "c": "Å"}, "notes": ["A calculated cell leaves out zero-point and thermal expansion, unless its method names them.", "The starting structure is a calculated one from the Materials Project, with 12 atoms in the primitive cell.", "Each ground state has the lowest of a few collinear magnetic orders, which needn't be the real crystal's.", "A method without structure_from relaxed the crystal itself. Its time sums all of its runs on this crystal, with any search of magnetic orders. A method with structure_from starts from that ground state, whose runs its time leaves out, and so does one with relaxed_again_from, which then relaxes the crystal by its own method. Runs on elements and free atoms, which many crystals share, are mostly left out too. Machines differ, so like runs' times can differ severalfold. K-points are counted before symmetry."], "calculated": {"learned potentials": [{"method": "MACE-MPA-0 (a learned potential that was trained on PBE), at its own relaxed structure and not DFT's", "program": "UPET 0.3.1; MACE 0.3.16; ASE 3.30", "calculation": "a look by learned potentials", "values": {"volume": 13.16}, "vCPU_hours": 0.45, "longest_run": "The learned potentials MACE-MPA-0, PET-MAD, PET-OMat and PET-OMATPES, relaxation in each (39 atoms): 68 s on 4 vCPUs (AMD EPYC)", "time_is_shared_with": ["PET-OMATPES", "PET-OMat"]}, {"method": "PET-OMat (a learned potential that was trained on PBE), at its own relaxed structure and not DFT's", "program": "UPET 0.3.1; MACE 0.3.16; ASE 3.30", "calculation": "a look by learned potentials", "values": {"volume": 13.19}, "vCPU_hours": 0.45, "longest_run": "The learned potentials MACE-MPA-0, PET-MAD, PET-OMat and PET-OMATPES, relaxation in each (39 atoms): 68 s on 4 vCPUs (AMD EPYC)", "time_is_shared_with": ["PET-OMATPES", "MACE-MPA-0"]}, {"method": "PET-OMATPES (a learned potential that was trained on r²SCAN), at its own relaxed structure and not DFT's", "program": "UPET 0.3.1; MACE 0.3.16; ASE 3.30", "calculation": "a look by learned potentials", "values": {"volume": 14.84}, "vCPU_hours": 0.45, "longest_run": "The learned potentials MACE-MPA-0, PET-MAD, PET-OMat and PET-OMATPES, relaxation in each (39 atoms): 68 s on 4 vCPUs (AMD EPYC)", "time_is_shared_with": ["PET-OMat", "MACE-MPA-0"]}], "the local density approximation": [{"method": "LDA", "program": "our DFT code", "values": {"volume": 12.41, "a": 4.714, "c": 7.735}, "magnetic_order": "none", "vCPU_hours": 3.6, "longest_run": "Our DFT code, LDA single point (12 atoms, 245 k-points, spin-polarised, light settings): 6.2 min on 16 vCPUs (Intel Xeon)"}], "GGAs": [{"method": "AM05", "program": "VASP 6.6.1", "values": {"volume": 12.67, "a": 4.749, "c": 7.787}, "magnetic_order": "none"}, {"method": "BLYP", "program": "our DFT code", "values": {"volume": 13.76, "a": 4.873, "c": 8.03}, "magnetic_order": "antiferromagnetic", "vCPU_hours": 13, "longest_run": "Our DFT code, BLYP single point (12 atoms, 245 k-points, spin-polarised, light settings): 9.8 min on 16 vCPUs (Intel Xeon)"}, {"method": "PBE", "program": "VASP 6.6.1", "values": {"volume": 13.26, "a": 4.816, "c": 7.922}, "magnetic_order": "antiferromagnetic"}, {"method": "PBE", "program": "our DFT code", "values": {"volume": 13.25, "a": 4.814, "c": 7.923}, "magnetic_order": "antiferromagnetic", "vCPU_hours": 12, "longest_run": "Our DFT code, PBE single point (12 atoms, 320 k-points, spin-polarised, light settings): 3.2 min on 16 vCPUs (AMD EPYC)"}, {"method": "PBEsol", "program": "our DFT code", "values": {"volume": 12.72, "a": 4.753, "c": 7.799}, "magnetic_order": "antiferromagnetic, undecided", "vCPU_hours": 5.2, "longest_run": "Our DFT code, PBEsol relaxation (24 atoms, 378 k-points, spin-polarised, 7 steps): 4.0 min on 16 vCPUs (Intel Xeon)"}, {"method": "PBEsol", "program": "VASP 6.6.1", "values": {"volume": 12.72, "a": 4.755, "c": 7.794}, "magnetic_order": "none"}, {"method": "revPBE", "program": "our DFT code", "values": {"volume": 13.51, "a": 4.846, "c": 7.972}, "magnetic_order": "antiferromagnetic", "vCPU_hours": 16, "longest_run": "Our DFT code, revPBE single point (12 atoms, 320 k-points, spin-polarised, light settings): 22 min on 4 vCPUs (Intel Xeon)"}, {"method": "RPBE", "program": "our DFT code", "values": {"volume": 13.62, "a": 4.86, "c": 7.992}, "magnetic_order": "antiferromagnetic", "vCPU_hours": 12, "longest_run": "Our DFT code, RPBE single point (12 atoms, 320 k-points, spin-polarised, light settings): 6.2 min on 4 vCPUs (Intel Xeon)"}], "GGAs with dispersion forces": [{"method": "BEEF-vdW", "program": "VASP 6.6.1", "values": {"volume": 13.49, "a": 4.845, "c": 7.964}, "magnetic_order": "antiferromagnetic"}, {"method": "optB86b-vdW", "program": "VASP 6.6.1", "values": {"volume": 12.95, "a": 4.777, "c": 7.86}, "magnetic_order": "antiferromagnetic, undecided"}, {"method": "optB88-vdW", "program": "VASP 6.6.1", "values": {"volume": 13.14, "a": 4.799, "c": 7.906}, "magnetic_order": "antiferromagnetic"}, {"method": "PBE+D3", "program": "our DFT code", "values": {"volume": 12.87, "a": 4.769, "c": 7.838}, "magnetic_order": "antiferromagnetic", "vCPU_hours": 4.7, "longest_run": "Our DFT code, PBE+D3 single point (12 atoms, 245 k-points, spin-polarised, light settings): 3.3 min on 16 vCPUs (AMD EPYC)"}, {"method": "rev-vdW-DF2", "program": "VASP 6.6.1", "values": {"volume": 12.97, "a": 4.782, "c": 7.858}, "magnetic_order": "antiferromagnetic, undecided"}, {"method": "revPBE+D3", "program": "our DFT code", "values": {"volume": 12.75, "a": 4.755, "c": 7.814}, "magnetic_order": "antiferromagnetic", "vCPU_hours": 4.8, "longest_run": "Our DFT code, revPBE+D3 single point (12 atoms, 320 k-points, spin-polarised, light settings): 1.9 min on 4 vCPUs (Intel Xeon)"}, {"method": "rVV10", "program": "VASP 6.6.1", "values": {"volume": 13.42, "a": 4.836, "c": 7.951}, "magnetic_order": "antiferromagnetic"}, {"method": "vdW-DF-cx", "program": "VASP 6.6.1", "values": {"volume": 12.79, "a": 4.761, "c": 7.82}, "magnetic_order": "antiferromagnetic, undecided"}, {"method": "vdW-DF2", "program": "VASP 6.6.1", "values": {"volume": 14.02, "a": 4.905, "c": 8.078}, "magnetic_order": "antiferromagnetic"}, {"method": "vdW-DF3-opt2", "program": "VASP 6.6.1", "values": {"volume": 12.92, "a": 4.776, "c": 7.847}, "magnetic_order": "antiferromagnetic, undecided"}], "meta-GGAs": [{"method": "LAK", "program": "VASP 6.6.1", "values": {"volume": 16.11}, "magnetic_order": "antiferromagnetic"}, {"method": "MS2", "program": "VASP 6.6.1", "notes": ["In our tests on magnetic metals, MS2's runs in VASP on one structure settled in states up to 0.17 eV per atom apart."], "values": {"volume": 13.48, "a": 4.832, "c": 7.998}, "magnetic_order": "ferrimagnetic"}, {"method": "r²SCAN", "program": "our DFT code", "values": {"volume": 14.68, "a": 5.028, "c": 8.046}, "magnetic_order": "antiferromagnetic", "vCPU_hours": 7.1, "longest_run": "Our DFT code, r²SCAN relaxation (12 atoms, 320 k-points, spin-polarised, 12 steps): 9.3 min on 16 vCPUs (AMD EPYC)"}, {"method": "r²SCAN", "program": "VASP 6.6.1", "values": {"volume": 14.72, "a": 5.033, "c": 8.052}, "magnetic_order": "antiferromagnetic"}, {"method": "r²SCAN+D3", "program": "our DFT code", "values": {"volume": 14.39, "a": 4.992, "c": 7.999}, "magnetic_order": "antiferromagnetic", "vCPU_hours": 7.6, "longest_run": "Our DFT code, r²SCAN+D3 relaxation (12 atoms, 320 k-points, spin-polarised, 11 steps): 7.6 min on 16 vCPUs (Intel Xeon)"}, {"method": "r²SCAN+D4", "program": "our DFT code", "values": {"volume": 14.55, "a": 5.012, "c": 8.024}, "magnetic_order": "antiferromagnetic", "vCPU_hours": 6.8, "longest_run": "Our DFT code, r²SCAN+D4 relaxation (12 atoms, 320 k-points, spin-polarised, 11 steps): 7.9 min on 16 vCPUs (AMD EPYC)"}, {"method": "r²SCAN+rVV10", "program": "our DFT code", "values": {"volume": 14.47, "a": 5.002, "c": 8.013}, "magnetic_order": "antiferromagnetic", "vCPU_hours": 7.7, "longest_run": "Our DFT code, r²SCAN+rVV10 relaxation (12 atoms, 320 k-points, spin-polarised, 11 steps): 8.3 min on 16 vCPUs (Intel Xeon)"}, {"method": "SCAN", "program": "VASP 6.6.1", "values": {"volume": 14.44, "a": 4.998, "c": 8.008}, "magnetic_order": "antiferromagnetic"}], "hybrid functionals": [{"method": "B3LYP", "program": "our DFT code", "values": {"volume": 16.36}, "magnetic_order": "ferrimagnetic", "vCPU_hours": 58, "longest_run": "Our DFT code, B3LYP relaxation (24 atoms, 54 k-points, spin-polarised, 7 steps): 60 min on 32 vCPUs (AMD EPYC)", "notes_on_the_results": {"notes": ["Its relaxed structure has space group Cmcm, to within 0.1 Å."]}}, {"method": "HSE06", "program": "our DFT code", "values": {"volume": 16.4}, "magnetic_order": "antiferromagnetic", "vCPU_hours": 34, "longest_run": "Our DFT code, HSE06 relaxation (24 atoms, 54 k-points, spin-polarised, 7 steps): 35 min on 32 vCPUs (AMD EPYC)"}, {"method": "HSE06+D3", "program": "our DFT code", "values": {"volume": 15.49}, "magnetic_order": "antiferromagnetic", "vCPU_hours": 31, "longest_run": "Our DFT code, HSE06+D3 relaxation (24 atoms, 54 k-points, spin-polarised, 6 steps): 29 min on 32 vCPUs (AMD EPYC)"}, {"method": "HSEsol", "program": "our DFT code", "values": {"volume": 15.68}, "magnetic_order": "antiferromagnetic", "vCPU_hours": 27, "longest_run": "Our DFT code, HSEsol relaxation (24 atoms, 54 k-points, spin-polarised, 6 steps): 24 min on 32 vCPUs (AMD EPYC)"}, {"method": "PBE0", "program": "our DFT code", "values": {"volume": 16.4}, "magnetic_order": "antiferromagnetic", "vCPU_hours": 59, "longest_run": "Our DFT code, PBE0 relaxation (24 atoms, 54 k-points, spin-polarised, 9 steps): 69 min on 32 vCPUs (AMD EPYC)"}, {"method": "r²SCAN0", "program": "our DFT code", "values": {"volume": 16.85}, "magnetic_order": "antiferromagnetic", "vCPU_hours": 89, "longest_run": "Our DFT code, r²SCAN0 relaxation (24 atoms, 54 k-points, spin-polarised, 7 steps): 80 min on 32 vCPUs (AMD EPYC)"}, {"method": "r²SCANh", "program": "our DFT code", "values": {"volume": 15.8}, "magnetic_order": "antiferromagnetic", "vCPU_hours": 33, "longest_run": "Our DFT code, r²SCANh relaxation (24 atoms, 54 k-points, spin-polarised, 6 steps): 28 min on 32 vCPUs (AMD EPYC)"}]}, "without_a_value": [{"methods": ["r²SCAN in ABINIT", "OFR2 in VASP"], "why": "It gave no result. The electrons did not reach self-consistency."}, {"methods": ["PBE+U in our DFT code"], "why": "Our set-up doesn't run it: PBE+U's Hubbard U and elements' energies were fitted to oxides, and don't hold in an alloy."}, {"methods": ["revTPSS in VASP"], "why": "It gave no result. It was stopped before it finished."}, {"methods": ["r²SCAN-L in VASP"], "why": "Our set-up doesn't run it."}], "notes_on_the_results": {"notes_on_several_methods": [{"methods": ["LAK", "HSE06", "HSE06+D3", "HSEsol", "PBE0", "r²SCAN0", "r²SCANh"], "note": "Its relaxed structure has space group Cmcm."}]}}